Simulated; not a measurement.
{"formula": "CeFe4P12", "space_group": "Im-3", "property": "the elastic constants, and the bulk, shear and Young's moduli", "method": {"name": "small strains, starting from the crystal as relaxed in LDA", "program": "our DFT code", "run_in": "LDA", "as_run": ["Our DFT code strained the relaxed crystal, in LDA."], "in_general": "The cell is strained slightly along each independent direction, its atoms are relaxed, and the elastic constants are read from the stresses, in the ground state's own method and magnetic order. The moduli are Hill's means for a dense polycrystal at 0 K. They say how a perfect crystal gives at first, and nothing of when it yields or breaks. Our DFT code, VASP or ABINIT gives the forces and stresses, and our own scripts fit the constants to them. Outside our DFT code they also relax the atoms, and they correct VASP's stress for its cutoff."}, "notes": ["Our DFT code strained the relaxed crystal, in LDA."], "values": {"bulk_modulus_in_GPa": 186, "shear_modulus_in_GPa": 148, "Young's_modulus_in_GPa": 352}, "structure": {"cell": {"a": 7.657}, "sites": [["Ce", "2a", 0, 0, 0], ["Fe", "8c", 0.25, 0.25, 0.25], ["P", "24g", 0, 0.1531, 0.35]], "relaxed_in": "LDA", "starting_structure": "a calculated one from the Materials Project"}, "notes_on_the_results": {"notes": ["Elastic constants in GPa (atoms relaxed under strains of about 1%): C₁₁ = 402, C₁₂ = 77.6, C₄₄ = 140.", "A polycrystal, by Hill's mean: bulk modulus 186 GPa, shear modulus 148 GPa, Young's modulus 352 GPa, Poisson's ratio 0.18."]}, "run_times": {"this_calculation": ["Our DFT code, LDA relaxation in a fixed cell for the elastic constants, 2 runs (17 atoms, 10×10×10 k-mesh, 4 steps): 56 to 57 s each on 16 vCPUs (AMD EPYC)."]}}